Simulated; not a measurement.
{"formula": "BaSmFe2O5", "space_group": "P4/mmm", "property": "relaxed structure and formation energy", "method": {"name": "r²SCAN+U (U = 2.5 eV on Fe)", "program": "our DFT code", "known_error": "On oxides and halides with a U in our tests, it missed measured formation enthalpies by 0.03 eV per atom and volumes by 1% on average. Its competing phases and elements may have used one too. Put on one zero, their energies agreed within 0.13 meV per atom in nine of ten, but about one magnetic run in fifty ended in another state."}, "notes": ["The hull is built from a list of measured and predicted phases of these elements, in the same method. Most of those were relaxed by a learned potential and then loosely by DFT, which in a few left the potential's cell as it was.", "The energies of the metals with a U, and of O₂, F₂ and Cl₂, each have a shift that is fitted to measured formation enthalpies.", "A label such as O1 counts that element's sites, in the structure's order.", "The formation energy is relative to bcc Ba, rhombohedral Sm, Fe's fitted energy and O₂'s fitted energy.", "Sm is calculated as trivalent, with its 4f electrons held in the core, so their moment and levels are left out. Its PAW file is pslibrary's, regenerated with an added f projector that was set by agreement with VASP.", "Holding 4f in the core leaves false steps in formation energy from one lanthanide to the next. In our tests against measurement, and relative to La₂O₃, the sesquioxides in plain r²SCAN are bound too weakly by 0.4 eV for each Pr, 0.25 for Nd and 0.1 for Sm, and too strongly by up to 0.1 for Tb to Er and 0.2 for Tm. Gd's and Lu's, with 4f in the valence, are 0.15 and 0.2 too weak on that scale. The steps are smaller in alloys. The energy above the hull mostly cancels these steps. A frozen 4f shell overstates the lanthanides' contraction. In our r²SCAN tests against measured cells, insulators' volumes were typically 2% too large with Pr or Nd and 1 to 2% too small with Dy to Tm, against 0.5% too large with Y, La or Lu. Sm's empty 4f level may really lie below the conduction band, and narrow the gap.", "Its gap is called direct or indirect in the zone of the magnetic cell, which is twice as large as the crystal's primitive cell and folds its bands.", "In our tests on oxides, the gap in r²SCAN with a U missed measured ones by 0.5 eV on average, and was about as often too wide as too narrow.", "r²SCAN+U can choose the wrong magnetic order, or give one to a crystal that really has none."], "caution": "Some of these results are doubtful; see the notes after them.", "values": {"formation_energy_eV_per_atom": -2.582, "energy_above_hull_meV_per_atom": 24, "band_gap_eV": 0.97, "gap_is_direct": false, "least_direct_gap_eV": 1.02, "density_g_per_cm3": 6.75, "volume_Å3_per_atom": 13.1, "magnetic_order_without_4f_moments": "antiferromagnetic", "kind_of_order_is_decided_in_this_method": true, "net_moment_without_4f_moments_μB_per_formula_unit": 0.0, "dimensions_of_bonding": 3, "is_polar": false, "nearest_neighbours_Å": {"Fe–O": 2.0, "Sm–O": 2.46, "Ba–O": 2.8}, "neighbours": {"Ba": "12 O (4 at 2.80 and 8 at 3.04 Å) [BaO₁₂ cuboctahedron]", "Sm": "8 O at 2.46 Å [SmO₈ cube]", "Fe": "5 O (4 at 2.00 and 1 at 2.02 Å) [FeO₅ square pyramid]", "O1": "2 Fe at 2.02 Å (180° apart) and 4 Ba at 2.80 Å", "O2": "2 Fe at 2.00 Å (164° apart), 2 Sm at 2.46 Å and 2 Ba at 3.04 Å"}, "shortest_distances_of_other_pairs_Å": {"Sm–Fe": 3.3, "Ba–Fe": 3.45, "Fe–Fe": 3.49, "Ba–Sm": 3.76, "Ba–Ba": 3.96, "Sm–Sm": 3.96}, "lowest_mixture_of_other_formulas": [{"formula": "Ba2SmFe3O8", "space_group": "P4/mmm", "share_of_atoms": 0.518, "formation_energy_eV_per_atom": -2.554, "structure_is_by_analogy": true}, {"formula": "BaSmFeO4", "space_group": "Pnma", "share_of_atoms": 0.259, "formation_energy_eV_per_atom": -2.912, "structure_is_by_analogy": true}, {"formula": "SmFeO3", "space_group": "Pnma", "share_of_atoms": 0.185, "formation_energy_eV_per_atom": -2.844, "structure_is_from": "the Materials Project"}, {"formula": "Fe", "share_of_atoms": 0.037}], "energy_above_that_mixture_meV_per_atom": 24}, "structure": {"cell": {"a": 3.957, "c": 7.528}, "sites": [["Ba", "1a", 0, 0, 0], ["Sm", "1b", 0, 0, 0.5], ["Fe", "2h", 0.5, 0.5, 0.268], ["O", "1c", 0.5, 0.5, 0], ["O", "4i", 0, 0.5, 0.3057]], "relaxed_in": "r²SCAN+U (U = 2.5 eV on Fe)", "before_relaxation": {"source": "a calculated one from the Open Quantum Materials Database", "space_group": "Pmmm", "cell": {"a": 3.905, "b": 4.037, "c": 7.6}, "sites": [["Ba", "1a", 0, 0, 0], ["Sm", "1c", 0, 0, 0.5], ["Fe", "2t", 0.5, 0.5, 0.2543], ["O", "1f", 0.5, 0.5, 0], ["O", "2r", 0, 0.5, 0.3113], ["O", "2s", 0.5, 0, 0.3077]]}}, "notes_on_the_results": {"notes": ["DFT reaches this structure both by itself and after a learned potential has taken the relaxation's first steps. No distortion of lower symmetry was looked for, except any that an order of spins or orbitals brings, so the crystal may be unstable against one.", "The crystal's relaxation began in space group Pmmm with 9 atoms in the primitive cell, and ended within 0.03 Å of the higher symmetry of space group P4/mmm.", "Through its 12 O, Ba shares faces with 4 Ba, 2 Sm and 8 Fe, and corners with 4 Ba and 8 Sm. Through its 8 O, Sm shares faces with 2 Ba, edges with 4 Sm and 8 Fe, and corners with 8 Ba. Through its 5 O, Fe shares faces with 4 Ba, edges with 4 Sm, and corners with 5 Fe (Fe–O–Fe 164 to 180°).", "Another structure of this formula, one built by analogy with a form of BaDyFe₂O₅, in space group Pmma, lies 16 meV per atom below the crystal. That structure has a formation energy of −2.598 eV per atom and 13.3 Å³ per atom, and is listed with 18 atoms in its primitive cell. On its own mesh of k-points, that structure's gap is 1.4 eV in r²SCAN+U (a full calculation may find another magnetic order, and a gap that differs by about 1 eV).", "The lowest calculated mixture of competing phases rests on the fitted energy of Fe, with which that metal's compounds are usually off by 0.1 eV for each of its atoms, and seldom by over 0.3. Alloys and other metal-rich compounds of Fe are left out in r²SCAN+U, and one of them might lower the mixture.", "Occupations of the d shells' natural orbitals, out of 1 for each spin, with U = 2.5 eV on Fe: Fe, majority 1.00 × 3, 0.98 × 2 and minority 0.52, 0.24, 0.09 × 2, 0.08."]}, "run_times": {"relaxation_and_ground_state": ["Our DFT code, r²SCAN+U single point, 20 runs: from 5 s (9 atoms, 150 k-points, light settings) to 1.7 min (18 atoms, 400 k-points, spin-polarised) on 4 vCPUs, summing to 8.5 min.", "Our DFT code, r²SCAN+U single point (18 atoms, 72 k-points, spin-polarised, light settings): 7 s on 16 vCPUs (AMD EPYC).", "Our DFT code, r²SCAN+U search for the lowest filling of the orbitals, 2 runs (9 atoms, 24 k-points, spin-polarised, light settings): 18 to 35 s each on 4 vCPUs (AMD EPYC).", "Our DFT code, r²SCAN+U relaxation, 3 runs (spin-polarised): from 25 s (18 atoms, 75 k-points, 6 steps) to 34 s (9 atoms, 320 k-points, 7 steps) on 4 vCPUs, summing to 91 s.", "Our DFT code, r²SCAN+U relaxation, 2 runs (spin-polarised): 16 s (18 atoms, 150 k-points, 5 steps) and 22 s (9 atoms, 800 k-points, 2 steps) on 16 vCPUs (AMD EPYC).", "Our DFT code, r²SCAN+U relaxation (18 atoms, 150 k-points, spin-polarised, 5 steps): 5 s on one H100 GPU.", "Our DFT code, r²SCAN+U single point with band energies (18 atoms, 400 k-points, bands at 61 k-points, spin-polarised): 29 s on 16 vCPUs (Intel Xeon).", "Our DFT code, r²SCAN+U single point with band energies (18 atoms, 400 k-points, bands at 21 k-points, spin-polarised): 1.8 min on 4 vCPUs (Intel Xeon Platinum 8259CL).", "Together these used 70 vCPU-minutes and 5 s of an H100."]}}